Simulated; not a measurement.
{"formula": "Mg3SnTe4", "space_group": "P2/c", "property": "relaxed structure and formation energy", "method": {"name": "r²SCAN+rVV10", "program": "our DFT code"}, "notes": ["A learned potential took the relaxation's first steps, and DFT finished it. No distortion of lower symmetry was looked for, except any that an order of spins or orbitals brings, so the crystal may be unstable against one.", "The values with spin–orbit coupling rest on a further run, with no atom moved. All the others leave it out. In our tests on six compounds, our DFT code and VASP differed by 0.01 eV per atom on average in the coupling's effect on the formation energy.", "The hull is built from a list of measured and predicted phases of these elements, in the same method. Most of those were relaxed by a learned potential and then loosely by DFT, which in a few left the potential's cell as it was.", "A label such as Mg1 counts that element's sites, in the structure's order.", "The formation energy is relative to hcp Mg, grey Sn and trigonal Te.", "Our list of phases has no other structure of this formula, so none was compared.", "Without spin–orbit coupling, a narrow gap in r²SCAN+rVV10 of a compound of Sb, Te, Hg or Tl can be too wide as well as too narrow."], "caution": "Some of these results are doubtful; see the notes after them.", "values": {"formation_energy_eV_per_atom": -0.794, "energy_above_hull_meV_per_atom": 49, "cohesive_energy_eV_per_atom": 3.16, "band_gap_eV": 0.69, "gap_is_direct": false, "least_direct_gap_eV": 1.36, "density_g_per_cm3": 5.27, "volume_Å3_per_atom": 27.66, "magnetic_order": "none", "formation_energy_with_spin_orbit_eV_per_atom": -0.783, "band_gap_with_spin_orbit_eV": 0.65, "least_direct_gap_with_spin_orbit_eV": 1.31, "dimensions_of_bonding": 3, "is_polar": false, "nearest_neighbours_Å": {"Mg–Te": 2.92, "Sn–Te": 3.1}, "neighbours": {"Mg1": "6 Te (2 at 2.93, 2 at 2.94 and 2 at 3.05 Å) [MgTe₆ octahedron]", "Mg2": "6 Te (2 at 2.92, 2 at 3.02 and 2 at 3.05 Å) [MgTe₆ octahedron, angles 86 to 93°]", "Mg3": "6 Te (2 at 2.99, 2 at 3.01 and 2 at 3.03 Å) [MgTe₆ octahedron, angles 87 to 94°]", "Sn": "6 Te (2 at 3.10, 2 at 3.12 and 2 at 3.13 Å) [SnTe₆ octahedron]", "Te1": "4 Mg at 2.92 to 3.05 Å and 2 Sn at 3.12 and 3.13 Å", "Te2": "5 Mg at 2.93 to 3.05 Å and 1 Sn at 3.10 Å"}, "lowest_mixture_of_other_formulas": [{"formula": "MgTe", "space_group": "P6_3mc", "share_of_atoms": 0.75, "formation_energy_eV_per_atom": -1.029, "structure_is_from": "the Materials Project"}, {"formula": "SnTe", "space_group": "Fm-3m", "share_of_atoms": 0.25, "formation_energy_eV_per_atom": -0.283, "structure_is_from": "the Materials Project"}], "energy_above_that_mixture_meV_per_atom": 49}, "structure": {"cell": {"a": 7.409, "b": 8.557, "c": 7.401, "beta": 109.41}, "sites": [["Mg", "2e", 0, 0.1234, 0.25], ["Mg", "2e", 0, 0.6264, 0.25], ["Mg", "2f", 0.5, 0.8768, 0.25], ["Sn", "2f", 0.5, 0.3737, 0.25], ["Te", "4g", 0.2348, 0.3664, 0.501], ["Te", "4g", 0.2463, 0.1176, 0.9911]], "relaxed_in": "r²SCAN+rVV10", "before_relaxation": {"source": "a calculated one from the Alexandria database", "space_group": "P2/c", "cell": {"a": 7.47, "b": 8.635, "c": 7.465, "beta": 109.37}, "sites": [["Mg", "2e", 0, 0.122, 0.25], ["Mg", "2e", 0, 0.6283, 0.25], ["Mg", "2f", 0.5, 0.8771, 0.25], ["Sn", "2f", 0.5, 0.3744, 0.25], ["Te", "4g", 0.2338, 0.3658, 0.5009], ["Te", "4g", 0.2465, 0.1173, 0.9911]]}}, "notes_on_the_results": {"notes": ["With a gap as narrow as this crystal's, r²SCAN+rVV10 can put the wrong valley lowest, as it does in Ge.", "Through its 6 Te, Mg1 shares edges with 10 Mg and 2 Sn, and corners with 2 Mg (Mg–Te–Mg 177°) and 4 Sn. Through its 6 Te, Mg2 shares edges with 8 Mg and 4 Sn, and corners with 4 Mg (Mg–Te–Mg 175 to 177°) and 2 Sn. Through its 6 Te, Mg3 shares edges with 8 Mg and 4 Sn, and corners with 6 Mg (Mg–Te–Mg 175 to 177°). Through its 6 Te, Sn shares edges with 10 Mg and 2 Sn, and corners with 6 Mg.", "No moments survive from a start with parallel spins.", "The band gap is indirect, from a point near k = (0.12, 0.23, 0.11) to a point near k = (0.34, 0, −0.33). The least direct gap lies at a point near k = (0, 0.4, 0). Here k is in the reciprocal axes of the conventional cell."], "on_the_method": {"known_error": "On compounds with a large volume per atom in our tests, it missed measured formation enthalpies by 0.06 eV per atom and volumes by 1.7% on average. Its competing phases and elements may have used any of our builds. Put on one zero, their energies agreed within 0.13 meV per atom in nine of ten, but about one magnetic run in fifty ended in another state."}}, "run_times": {"relaxation_and_ground_state": ["The learned potential PET-MAD, first guess at the structure, which DFT may not use (16 atoms): 13 s on 4 vCPUs (AMD EPYC).", "Our DFT code, r²SCAN+rVV10 single point, 2 runs (16 atoms): 8 s (3×3×3 k-mesh, spin-polarised) and 12 s (90 k-points) on 16 vCPUs (AMD EPYC).", "Our DFT code, r²SCAN+rVV10 single point (16 atoms, 36 k-points): 19 s on 4 vCPUs (AMD EPYC).", "Our DFT code, r²SCAN+rVV10 relaxation (16 atoms, 40 k-points, 4 steps): 11 s on 16 vCPUs (AMD EPYC).", "Our DFT code, r²SCAN+rVV10 single point with band energies, 3 runs (16 atoms, 60 k-points): from 12 s (bands at 37 k-points) to 23 s (bands at 98 k-points) on 16 vCPUs (AMD EPYC), summing to 57 s.", "Our DFT code, r²SCAN+rVV10+SOC single point with band energies (16 atoms, 36 k-points, bands at 15 k-points): 23 s on 16 vCPUs (AMD EPYC).", "Together these used 32 vCPU-minutes."]}}